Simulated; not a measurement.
{"formula": "ZrSe3", "space_group": "P2_1/m", "property": "the band gap in LAK, TASK, mTASK or HLE17, semilocal stand-ins for a hybrid", "method": {"name": "a meta-GGA made for gaps, starting from the crystal as relaxed in r²SCAN+rVV10", "program": "VASP 6.6.1", "settings": {"functional": "HLE17"}, "run_in": "HLE17", "in_general": "Each meta-GGA is self-consistent on the ground state's structure and magnetic order, without spin–orbit coupling. In our tests against measured gaps, mean errors for s–p semiconductors and wide-gap insulators were: TASK +0.1 and −0.5 eV, mTASK +0.4 and +0.5, LAK −0.2 and −2.4, HLE17 −0.3 and −1.7, and r²SCAN −0.6 and −2.5. All were low for oxides with empty d shells, and TASK averaged −0.7 in oxides and fluorides. VASP gives the levels, and our own scripts find the band edges. Any check in GPAW calls Libxc through a wrapper of our own for LAK and HLE17, and makes some of its PAW files afresh.", "caveats": ["HLE17's authors scaled its exchange and correlation empirically, partly to match semiconductors' measured band gaps, and this crystal may have been among those used."]}, "structure": {"cell": {"a": 5.438, "b": 3.762, "c": 9.494, "beta": 97.56}, "sites": [["Zr", "2e", 0.2144, 0.25, 0.3435], ["Se", "2e", 0.0446, 0.25, 0.8267], ["Se", "2e", 0.6141, 0.25, 0.8326], ["Se", "2e", 0.737, 0.25, 0.4456]], "relaxed_in": "r²SCAN+rVV10", "starting_structure": "a measured one from the Crystallography Open Database"}, "values": {"band_gap_in_HLE17_in_eV": 0.71, "excess_of_the_least_direct_gap_over_the_band_gap_in_HLE17_in_eV": 0.3}, "notes_on_the_results": {"notes": ["Band gap in HLE17, by VASP, on the structure that r²SCAN+rVV10 gave: 0.71 eV, indirect, from Γ to the zone-boundary point k = (0.5, 0, 0). The least direct gap is 1.01 eV, at the zone-boundary point k = (0.5, 0, 0). Here k is in the reciprocal axes of the conventional cell.", "Band gap in r²SCAN+rVV10 itself, by our DFT code in the ground state: 0.61 eV, indirect, from a point near k = (0.1, 0, −0.01) to the zone-boundary point k = (0.5, 0, 0)."]}, "run_times": {"this_calculation": ["VASP, HLE17 ground state and band-edge search (8 atoms, 120 k-points): 3.2 min on 16 vCPUs (AMD EPYC)."]}}